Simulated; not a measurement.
{"formula": "Ag2Hg7P8I6", "space_group": "C2/m", "property": "band gap under pressure", "method": {"name": "r²SCAN+rVV10, from cells of slightly less and more volume with the shape and atoms relaxed, at 0 K", "program": "dft", "known_error": "In our tests of r²SCAN on nine mostly stiff crystals without moments, the gap's dE/d ln V was on average 1.0 eV from the measured one and its dE/dP 7 meV per GPa, though a soft crystal's error per GPa can be many times that."}, "notes": ["The slopes leave out spin–orbit coupling, which can change them.", "The remaining notes are on the crystal's structure and ground state.", "r²SCAN+rVV10 puts Cu's and Ag's filled d levels too high, so such a compound's gap is typically 0.6 to 1.1 eV too narrow, and can close."], "caution": "Some of these results are doubtful; see the notes after them.", "values": {"gap_slope_with_pressure_meV_per_GPa": 8.4, "gap_slope_with_log_volume_eV": -0.45, "least_direct_gap_slope_with_log_volume_eV": 0.61, "hydrostatic_bulk_modulus_GPa": 53.0}, "structure": {"cell": {"a": 13.153, "b": 11.06, "c": 8.396, "beta": 102.2}, "sites": [["Ag", "4e", 0.25, 0.25, 0], ["Hg", "2c", 0, 0, 0.5], ["Hg", "4i", 0.2713, 0, 0.3702], ["Hg", "8j", 0.0486, 0.3183, 0.2652], ["P", "4i", 0.0852, 0, 0.2433], ["P", "4i", 0.4377, 0, 0.566], ["P", "8j", 0.0795, 0.1581, 0.0792], ["I", "4i", 0.3538, 0, 0.0342], ["I", "8j", 0.162, 0.1978, 0.6491]], "relaxed_in": "r²SCAN+rVV10", "starting_structure": "a measured one from the Crystallography Open Database"}, "ground_state": {"method": "r²SCAN+rVV10", "program": "dft", "energy_above_hull_meV_per_atom": 0, "band_gap_eV": 0.94, "band_gap_with_spin_orbit_eV": 0.94, "magnetic_order": "none"}, "notes_on_the_results": {"notes": ["With 2% less and more volume (steps of 0.02 in ln V), and the shape and atoms relaxed, the pressure changes by +1.12 and −1.00 GPa, which is a bulk modulus of 53.0 GPa. Each 1% of volume changes a by 0.44%, b by 0.27% and c by 0.33%, and the angles too.", "The r²SCAN+rVV10 gap changes by +7 meV when squeezed and by −11 meV when stretched, so dE/d ln V is −0.45 eV and dE/dP is 8.4 meV per GPa.", "The least direct gap changes by −13 meV when squeezed and by +11 meV when stretched, so its dE/d ln V is 0.61 eV and its dE/dP is −11.5 meV per GPa.", "A slope of under 1 eV in the volume is within the method's error, so even its sign is unsure."]}, "run_times": {"this_property": ["r²SCAN+rVV10 relaxation in a fixed cell, 7 runs (23 atoms, 75 k-points): from 28 s (4 steps) to 86 s (5 steps) on 16 vCPUs, summing to 6.2 min.", "r²SCAN+rVV10 single point with band energies, 3 runs (23 atoms, 48 k-points): from 37 s (bands at 40 k-points) to 49 s (bands at 39 k-points) on 16 vCPUs (Intel Xeon), summing to 2.1 min.", "Together these used 2.2 vCPU-hours."]}}